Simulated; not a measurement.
{"formula": "Cd3BeS4", "space_group": "I-42m", "property": "electric field gradients and quadrupole couplings", "method": {"name": "r²SCAN", "program": "dft", "known_error": "In our tests on 74 crystals, 83 quadrupole couplings of various elements lay typically 10% from the measured ones, and within 25% four times in five, though small ones can be far off."}, "notes": ["The gradients are for atoms at rest. Vzz is the tensor's principal value of largest size. A coupling is the size of eQVzz/h, for the isotope's tabulated quadrupole moment Q (Stone, IAEA, INDC(NDS)-0833, 2021). A site's number counts its element's sites in the structure's order.", "The remaining notes are on the crystal's structure and ground state.", "The gap in r²SCAN is typically 20 to 30% too narrow, by our tests."], "caution": "Some of these results are doubtful; see the notes after them.", "structure": {"cell": {"a": 5.632, "c": 11.123}, "sites": [["Cd", "2a", 0, 0, 0], ["Cd", "4d", 0, 0.5, 0.25], ["Be", "2b", 0, 0, 0.5], ["S", "8i", 0.2183, 0.2183, 0.3887]], "relaxed_in": "r²SCAN", "starting_structure": "a calculated one from the Alexandria database"}, "values": {"sites": {"Cd1": {"Vzz_1e21_V_per_m2": 7.9, "asymmetry": 0.0}, "Cd2": {"Vzz_1e21_V_per_m2": -2.83, "asymmetry": 0.0}, "Be": {"Vzz_1e21_V_per_m2": 0.0}, "S": {"Vzz_1e21_V_per_m2": 0.86, "asymmetry": 0.95, "Vzz_axis": "at 19° to its shortest bond (to Be)", "isotope": "33S", "quadrupole_coupling_size_MHz": 1.45, "highest_NQR_line_MHz": 0.824}}}, "ground_state": {"method": "r²SCAN", "program": "dft", "energy_above_hull_meV_per_atom": 32, "magnetic_order": "none"}, "notes_on_the_results": {"notes": ["By Löwdin's projections, S's p orbital along the axis of Vzz holds 1.63 electrons, and the two across it 1.72 each on average. These counts move charge from anions to cations, so they compare only between sites with like neighbours, and to about 0.03 electron. So small an imbalance says little about the gradient.", "At Be, Vzz is under 0.005 in size, and is counted as zero.", "Where the asymmetry is near 1, Vzz's sign and axis say little."]}, "run_times": {"this_property": ["r²SCAN single point with electric field gradients (8 atoms, 245 k-points): 6 s on 4 vCPUs (AMD EPYC).", "r²SCAN single point (8 atoms, 245 k-points): 22 s on 4 vCPUs (Intel Xeon).", "Together these used 1.9 vCPU-minutes."]}}